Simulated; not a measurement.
{"material": "LaC₂ on In₂AsP(001)", "family": "metallic compounds on III–V and II–VI semiconductors", "design": {"semiconductor": "In2AsP", "face": "(001)", "contact": "LaC2"}, "name": "LaC₂ on In₂AsP(001)", "semiconductor": "In2AsP", "semiconductor_face": "(001)", "contact": "LaC2", "contact_structure": "relaxed from COD 4124622", "contact_space_group": "I4/mmm", "spin": "none, so any magnetic order is left out", "terminating_element": null, "segregated_element": null, "method": "Periodic cells of alternating semiconductor and contact, each with two interfaces and its own orientation of the contact, which takes the strain. The learned potential PET-MAD chose each cell's endings and arrangement. Our DFT code then relaxed all but the semiconductor's middle in r²SCAN (PAW, 480 eV). A barrier joins r²SCAN's Fermi level to the bulk's HSE06 band edges through the electrostatic potential in that middle, with spin–orbit coupling in the valence edge. It and the interface energy are means of the cell's two interfaces. The interface energy is against the bulk semiconductor and the strained contact, whose strain energy is the learned potential's, at the chemical potentials given, which are in the middle of any range that is left free, and against the pure element for any added atoms. That with no reservoir has each cell at the potentials that favour it least, of those that the two crystals allow with the difference between the two mixed elements held as given. A relaxation has settled once its forces are under 0.12 eV/Å and the next step promises under 0.03 eV, or once they are under 0.35 eV/Å and two steps have gained under 0.03 eV.", "check_against_measurements": {"summary": "This method failed its comparison with measurements on such contacts. Against 47 published barriers of cleanly laid contacts on III–V crystals, nearly all pure metals and two on an antimony-covered face, it was 0.30 eV off (root mean square), and 0.19 eV too low on average. The difference between two contacts on one crystal was 0.22 eV off, which is worse than the 0.17 eV of predicting none, though the difference between two semiconductors under one metal did beat that. These compounds, the ordered alloys and interface energies are unchecked. So these values are this method's, and aren't known to be a real contact's.", "properties": {}}, "notes": ["arsenic's chemical potential is against its layers as r²SCAN relaxed them, which lie much further apart than in grey arsenic", "every interface is clean and at 0 K; the search lets the outer 3 to 4 Å of each crystal mix, which for a reactive metal can take up most or all of the contact, as that may be only 11 Å thick", "the search is short and can miss the lowest arrangement, and the barriers have no image lowering or band bending", "the k-mesh is shifted to leave out the zone's centre, so states at a band's very edge aren't sampled; a negative barrier means that the Fermi level lies in the band, and its size is rough", "VASP supplied the band edges' small steps from the k-mesh to the true extrema, and the spin–orbit shift", "the two mixed elements' chemical potentials differ as the energies of formation of InAs and InP do, or as nearly as the contact allows", "In₂AsP is an ordered crystal, which stands for the alloy with equal parts"], "caution": "Some of these results are doubtful; see the notes after them.", "electron_barrier_eV": 0.14, "hole_barrier_eV": 0.61, "hse06_band_gap_eV": 0.75, "interface_energy_J_per_m2": -0.04, "interface_energy_with_no_reservoir_J_per_m2": 0.6, "values_are": "means over the cells", "cells_without_a_result": 0, "barrier_standard_error_eV": 0.14, "barrier_standard_error_is": "from the 0.14 eV by which such a contact's cells usually scatter", "chemical_potentials_against_the_elements_eV": {"In": -0.37, "As": -0.39, "P": -0.37, "La": -0.6, "C": -0.3}, "cells": [{"contact_face": "(001)", "contact_strains_percent": [-3.9, -3.9], "area_angstrom2": 72.2, "formula": "C36As20In36La25P20", "electron_barrier_eV": 0.14, "hole_barrier_eV": 0.61, "interface_energy_J_per_m2": -0.04, "rough_electron_barriers_at_the_semiconductors_upper_and_lower_faces_from_the_field_in_its_middle_eV": [0.2, 0.07], "k_mesh": [4, 4, 1], "largest_force_eV_per_angstrom": 0.028, "relaxation_settled": true, "thickest_mixed_layer_angstrom": 0.7, "contact_atoms": 61, "contact_atoms_over_3.6_angstrom_from_the_semiconductors": 43, "structure_from_the_learned_potential": {"lattice_angstrom": [[8.495, 0.0, 0.0], [0.0, 8.496, 0.0], [2.803, 3.836, 43.359]], "species": ["C", "C", "C", "C", "C", "C", "P", "C", "La", "La", "La", "La", "La", "C", "P", "P", "P", "In", "In", "In", "In", "As", "As", "As", "As", "In", "In", "In", "In", "P", "P", "P", "P", "In", "In", "In", "In", "As", "As", "As", "As", "In", "In", "In", "In", "P", "P", "P", "P", "In", "In", "In", "In", "As", "As", "As", "As", "In", "In", "In", "In", "P", "P", "P", "P", "In", "In", "In", "In", "As", "As", "As", "As", "In", "In", "In", "In", "P", "P", "P", "P", "In", "In", "In", "In", "As", "As", "As", "As", "La", "La", "La", "La", "La", "C", "C", "C", "C", "C", "C", "C", "C", "La", "La", "La", "La", "La", "C", "C", "C", "C", "C", "C", "C", "C", "C", "C", "La", "La", "La", "La", "La", "C", "C", "C", "C", "C", "C", "C", "C", "C", "C", "La", "La", "La", "La", "La"], "cartesian_positions_angstrom": [[4.012, 0.075, -17.717], [0.696, 6.784, -17.647], [7.343, 1.846, -17.473], [5.792, 5.011, -17.501], [2.356, 3.46, -17.49], [1.397, 0.93, -15.479], [6.601, 7.692, -15.294], [3.366, 5.978, -15.291], [3.903, 0.044, -15.175], [0.771, 6.759, -15.017], [5.804, 5.038, -14.907], [2.228, 3.495, -14.857], [7.506, 1.866, -14.824], [8.345, 4.301, -14.564], [1.471, 0.867, -13.723], [4.764, 2.332, -13.546], [3.37, 6.145, -13.523], [8.437, 4.84, -12.36], [0.086, 7.834, -11.94], [4.195, 0.068, -11.947], [4.186, 4.19, -11.83], [6.452, 4.345, -10.569], [1.927, 4.192, -10.568], [6.422, 8.523, -10.554], [2.117, -0.027, -10.372], [6.365, 6.417, -8.945], [6.393, 2.173, -8.996], [2.134, 6.287, -8.935], [2.1, 2.139, -8.925], [8.495, 6.372, -7.501], [8.495, 2.124, -7.501], [4.247, 6.372, -7.501], [4.247, 2.124, -7.501], [0.0, 0.0, -6.048], [8.495, 4.248, -6.048], [4.247, 0.0, -6.048], [4.247, 4.248, -6.048], [6.371, 8.496, -4.501], [6.371, 4.248, -4.501], [2.124, 8.496, -4.501], [2.124, 4.248, -4.501], [6.371, 6.372, -2.952], [6.371, 2.124, -2.952], [2.124, 6.372, -2.952], [2.124, 2.124, -2.952], [8.495, 6.372, -1.5], [8.495, 2.124, -1.5], [4.247, 6.372, -1.5], [4.247, 2.124, -1.5], [0.0, 0.0, -0.047], [8.495, 4.248, -0.047], [4.247, 0.0, -0.047], [4.247, 4.248, -0.047], [6.371, 8.496, 1.5], [6.371, 4.248, 1.5], [2.124, 8.496, 1.5], [2.124, 4.248, 1.5], [6.371, 6.372, 3.048], [6.371, 2.124, 3.048], [2.124, 6.372, 3.048], [2.124, 2.124, 3.048], [8.495, 6.372, 4.501], [8.495, 2.124, 4.501], [4.247, 6.372, 4.501], [4.247, 2.124, 4.501], [0.0, 0.0, 5.954], [8.495, 4.248, 5.954], [4.247, 0.0, 5.954], [4.247, 4.248, 5.954], [6.371, 8.496, 7.501], [6.371, 4.248, 7.501], [2.124, 8.496, 7.501], [2.124, 4.248, 7.501], [6.408, 6.366, 9.058], [6.37, 2.129, 9.049], [2.07, 6.408, 9.074], [2.104, 2.095, 9.0], [4.222, 2.076, 10.457], [4.278, 6.42, 10.457], [0.01, 2.1, 10.498], [8.451, 6.359, 10.654], [3.507, 4.249, 11.602], [0.71, 4.148, 11.883], [4.293, -0.001, 11.978], [0.083, 0.06, 12.049], [6.27, 1.209, 13.587], [2.281, 8.205, 13.642], [4.465, 4.931, 13.942], [0.921, 3.156, 14.428], [3.652, 2.228, 15.179], [1.769, 5.743, 15.398], [6.827, 3.976, 15.345], [5.392, 7.257, 15.421], [8.514, 0.397, 15.494], [6.091, 1.268, 15.555], [4.171, 4.692, 15.835], [7.728, 6.495, 15.922], [3.395, 2.065, 17.799], [1.772, 5.617, 17.98], [6.887, 3.835, 17.895], [5.09, 7.287, 17.987], [0.106, 0.54, 18.039], [7.699, 6.435, 18.465], [4.29, 4.687, 18.372], [0.926, 3.056, 18.641], [6.002, 1.314, 18.422], [2.576, 8.103, 18.801], [6.85, 3.848, 19.176], [3.443, 2.139, 19.088], [0.048, 0.51, 19.324], [5.112, 7.265, 19.268], [1.757, 5.572, 19.268], [7.68, 6.422, 21.182], [4.293, 4.699, 21.201], [0.905, 3.033, 21.186], [5.974, 1.32, 21.205], [2.588, 8.116, 21.318], [0.063, 0.474, 21.918], [5.129, 7.267, 21.903], [1.733, 5.581, 21.902], [6.853, 3.867, 21.782], [3.434, 2.158, 21.8], [7.679, 6.426, 22.471], [4.267, 4.735, 22.484], [0.904, 3.023, 22.479], [6.003, 1.302, 22.491], [2.601, 8.116, 22.617], [0.061, 0.448, 24.573], [5.151, 7.274, 24.58], [1.701, 5.578, 24.604], [6.82, 3.862, 24.359], [3.471, 2.182, 24.432], [0.902, 3.01, 25.118], [6.061, 1.314, 25.303], [2.622, 8.126, 25.158], [7.658, 6.408, 25.007], [4.24, 4.746, 25.294]]}, "structure_relaxed_in_r2scan": {"lattice_angstrom": [[8.495, 0.0, 0.0], [0.0, 8.496, 0.0], [2.797, 3.869, 43.415]], "species": ["C", "C", "C", "C", "C", "C", "P", "C", "La", "La", "La", "La", "La", "C", "P", "P", "P", "In", "In", "In", "In", "As", "As", "As", "As", "In", "In", "In", "In", "P", "P", "P", "P", "In", "In", "In", "In", "As", "As", "As", "As", "In", "In", "In", "In", "P", "P", "P", "P", "In", "In", "In", "In", "As", "As", "As", "As", "In", "In", "In", "In", "P", "P", "P", "P", "In", "In", "In", "In", "As", "As", "As", "As", "In", "In", "In", "In", "P", "P", "P", "P", "In", "In", "In", "In", "As", "As", "As", "As", "La", "La", "La", "La", "La", "C", "C", "C", "C", "C", "C", "C", "C", "La", "La", "La", "La", "La", "C", "C", "C", "C", "C", "C", "C", "C", "C", "C", "La", "La", "La", "La", "La", "C", "C", "C", "C", "C", "C", "C", "C", "C", "C", "La", "La", "La", "La", "La"], "cartesian_positions_angstrom": [[3.994, 0.074, -17.761], [0.708, 6.748, -17.668], [7.362, 1.832, -17.458], [5.777, 5.003, -17.507], [2.356, 3.444, -17.522], [1.368, 0.891, -15.553], [6.596, 7.686, -15.286], [3.377, 6.023, -15.363], [3.909, 0.068, -15.237], [0.756, 6.748, -15.057], [5.807, 5.037, -14.925], [2.249, 3.475, -14.926], [7.448, 1.871, -14.815], [8.395, 4.277, -14.555], [1.414, 0.874, -13.778], [4.736, 2.313, -13.504], [3.367, 6.164, -13.574], [8.432, 4.822, -12.382], [0.081, 7.756, -11.96], [4.228, 0.068, -11.977], [4.166, 4.178, -11.832], [6.452, 4.345, -10.575], [1.907, 4.196, -10.562], [6.444, 8.526, -10.552], [2.126, -0.031, -10.409], [6.366, 6.421, -8.952], [6.39, 2.176, -9.0], [2.138, 6.304, -8.943], [2.102, 2.12, -8.936], [8.495, 6.372, -7.501], [8.495, 2.124, -7.501], [4.247, 6.372, -7.501], [4.247, 2.124, -7.501], [0.0, 0.0, -6.048], [8.495, 4.248, -6.048], [4.247, 0.0, -6.048], [4.247, 4.248, -6.048], [6.371, 8.496, -4.501], [6.371, 4.248, -4.501], [2.124, 8.496, -4.501], [2.124, 4.248, -4.501], [6.371, 6.372, -2.952], [6.371, 2.124, -2.952], [2.124, 6.372, -2.952], [2.124, 2.124, -2.952], [8.495, 6.372, -1.5], [8.495, 2.124, -1.5], [4.247, 6.372, -1.5], [4.247, 2.124, -1.5], [0.0, 0.0, -0.047], [8.495, 4.248, -0.047], [4.247, 0.0, -0.047], [4.247, 4.248, -0.047], [6.371, 8.496, 1.5], [6.371, 4.248, 1.5], [2.124, 8.496, 1.5], [2.124, 4.248, 1.5], [6.371, 6.372, 3.048], [6.371, 2.124, 3.048], [2.124, 6.372, 3.048], [2.124, 2.124, 3.048], [8.495, 6.372, 4.501], [8.495, 2.124, 4.501], [4.247, 6.372, 4.501], [4.247, 2.124, 4.501], [0.0, 0.0, 5.954], [8.495, 4.248, 5.954], [4.247, 0.0, 5.954], [4.247, 4.248, 5.954], [6.371, 8.496, 7.501], [6.371, 4.248, 7.501], [2.124, 8.496, 7.501], [2.124, 4.248, 7.501], [6.41, 6.371, 9.065], [6.363, 2.123, 9.051], [2.064, 6.413, 9.085], [2.112, 2.09, 9.022], [4.236, 2.084, 10.478], [4.272, 6.427, 10.452], [-0.004, 2.066, 10.488], [8.449, 6.368, 10.654], [3.45, 4.266, 11.58], [0.676, 4.133, 11.846], [4.284, -0.006, 11.986], [0.078, 0.051, 12.088], [6.282, 1.266, 13.602], [2.314, 8.179, 13.686], [4.48, 4.898, 13.923], [0.948, 3.154, 14.371], [3.642, 2.19, 15.191], [1.772, 5.715, 15.424], [6.858, 3.974, 15.342], [5.374, 7.254, 15.421], [8.509, 0.366, 15.509], [6.108, 1.308, 15.584], [4.163, 4.702, 15.838], [7.67, 6.509, 15.969], [3.407, 2.072, 17.811], [1.765, 5.63, 18.004], [6.883, 3.845, 17.881], [5.067, 7.315, 17.976], [0.099, 0.547, 18.052], [7.702, 6.442, 18.507], [4.274, 4.695, 18.35], [0.93, 3.06, 18.712], [6.017, 1.332, 18.406], [2.573, 8.112, 18.871], [6.833, 3.88, 19.16], [3.452, 2.152, 19.104], [0.058, 0.536, 19.347], [5.129, 7.268, 19.254], [1.766, 5.58, 19.301], [7.665, 6.455, 21.201], [4.319, 4.712, 21.204], [0.918, 3.059, 21.212], [5.969, 1.349, 21.211], [2.612, 8.112, 21.349], [0.077, 0.498, 21.957], [5.137, 7.29, 21.945], [1.726, 5.584, 21.928], [6.89, 3.883, 21.807], [3.414, 2.166, 21.809], [7.675, 6.449, 22.49], [4.282, 4.735, 22.478], [0.919, 3.049, 22.511], [6.016, 1.321, 22.492], [2.607, 8.104, 22.65], [0.071, 0.48, 24.614], [5.14, 7.282, 24.595], [1.704, 5.556, 24.675], [6.837, 3.88, 24.371], [3.479, 2.195, 24.468], [0.893, 3.014, 25.115], [6.065, 1.329, 25.348], [2.616, 8.134, 25.165], [7.66, 6.439, 24.986], [4.229, 4.765, 25.349]]}}], "notes_on_the_results": {"notes": ["in cell 1 the two interfaces together are rich in the semiconductor's anions, as the search could choose among a face's endings and add atoms; a real contact with fewer to draw on could have another barrier", "at electron barriers under 0.10 eV the Fermi level is inside r²SCAN's own conduction band, whose electrons may hold the barrier up", "a negative interface energy may mean that the two crystals gain by reacting, or may come from where a free chemical potential was put in its range. The barrier is that of the arrangements found, and another search could give a different one", "the search could add or remove atoms at the chemical potentials given, as if from a reservoir, and the interface energy includes what that gained; had the two crystals been their only source, with pure elements left over or the alloy's proportions shifted, the same cells would give 0.60 J/m², or less if those elements reacted in turn", "along (001) this ordered alloy is a stack of pure planes, and the search tried only three of each face's four endings, so which parent compound's layer meets the contact, and a surplus of up to a plane, may come from that limit or from only a slight preference"]}, "run_times": ["structure search with the learned potential PET-MAD (137 atoms): 540 s on 16 vCPUs (Intel Xeon).", "r²SCAN relaxation in our DFT code (137 atoms): 142 s on 16 vCPUs (AMD EPYC).", "r²SCAN single point in our DFT code (137 atoms): 901 s on 16 vCPUs (AMD EPYC)."]}